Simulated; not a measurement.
{"formula": "BaRh2Si9", "space_group": "C2/c", "property": "surface energy and band edges", "of": {"face": "(0 1 0)", "termination": "half a plane of Si, with Ba at 1.35 Å beneath it as cut"}, "method": {"name": "r²SCAN on a slab, with HSE06 for the band edges that are marked so", "program": "dft", "known_error": "In our tests on ten faces, ionisation energies were on average 0.4 eV off in HSE06 and 0.8 in r²SCAN, and up to 1.1 and 1.7 too low (MgO), and seven faces' affinities 0.3 and 0.4 eV off on average, and up to 0.9 and 1.2; the surface energy is untested."}, "notes": ["The band edges given are the crystal's own.", "Broken Si–Si bonds may be left dangling, and a face that rebonds can have a far lower energy and other band edges.", "The surface stress is rough: in our test on one face of a metal, it went from 0.8 to 1.9 N/m with the mesh and the thickness.", "The cut leaves half of one plane on each side, and a face that ends in a whole plane can have very different values.", "The cut breaks 30.8 Ba–Si (3.40 to 3.71 Å) and 10.3 Si–Si (2.39 to 2.40 Å) bonds per nm², for the two new faces together.", "The slab is bare and stoichiometric. A learned potential (PET-OMat) chose its cut and starting positions, from which r²SCAN relaxed it, with its middle held. A reconstruction may have been missed.", "The remaining notes are on the crystal's structure and ground state.", "In an intermetallic compound, boride, carbide or silicide of a transition metal, the gap in r²SCAN can be too wide as well as too narrow."], "caution": "Some of these results are doubtful; see the notes after them.", "structure": {"cell": {"a": 6.235, "b": 21.366, "c": 6.249, "beta": 90.36}, "sites": [["Ba", "4e", 0, 0.1869, 0.25], ["Rh", "4e", 0, 0.569, 0.25], ["Rh", "4e", 0, 0.9318, 0.25], ["Si", "4e", 0, 0.7504, 0.25], ["Si", "8f", 0.0006, 0.3402, 0.5248], ["Si", "8f", 0.1264, 0.0435, 0.1113], ["Si", "8f", 0.128, 0.4555, 0.3889], ["Si", "8f", 0.2267, 0.159, 0.7528]], "relaxed_in": "r²SCAN", "starting_structure": "a calculated one from the Materials Project", "slab": {"atoms": 96, "thickness_A": 21.4, "surface_cell": {"a": 8.8, "b": 8.86, "gamma": 89.9}}}, "values": {"surface_energy_J_per_m2": 1.19, "ionisation_energy_eV": 4.48, "electron_affinity_eV": 4.35, "ionisation_energy_hse06_eV": 4.61, "electron_affinity_hse06_eV": 4.27, "work_function_eV": 4.49, "gap_at_face_eV": 0.0, "tensile_surface_stress_averaged_over_directions_N_per_m": 1.2, "outer_atoms_move_out_from_slab_middle_A": {"Si": -0.07}}, "ground_state": {"method": "r²SCAN", "program": "dft", "energy_above_hull_meV_per_atom": 11, "magnetic_order": "none"}, "notes_on_the_results": {"notes": ["The surface energy isn't converged with thickness: a thinner slab gives 1.08 J/m².", "The face has states of its own at the Fermi level. Moments or a larger reconstruction could open a gap and lower the energy.", "The band edges in HSE06 rest on its gap for the crystal, of 0.34 eV. In our tests on eight semiconductors of Ru or Ir, HSE06's gaps were 0.3 eV wider than measured on average, and r²SCAN's were the nearer in six.", "HSE06 was run on a mesh that is coarse for a slab with no gap, so its band edges are less sure.", "The surface stress isn't converged with thickness: a thinner slab gives 0.9 N/m.", "Another cut of this face gives 1.2 J/m²."]}, "run_times": {"this_property": ["The learned potential PET-OMat, first guess at the structure, which DFT may not use (24 atoms): 12 s on 4 vCPUs (AMD EPYC).", "The learned potential PET-OMat, screening and relaxations of candidate slabs, 3 runs (at most 128 atoms): from 2.2 min (1 face) to 8.3 min (15 faces) on 16 vCPUs (AMD EPYC), summing to 13 min.", "r²SCAN relaxation in a fixed cell, 17 runs (cell with vacuum): from 29 s (48 atoms, 9 k-points, 6 steps) to 2.7 min (96 atoms, 25 k-points, 6 steps) on 16 vCPUs (AMD EPYC), summing to 19 min.", "r²SCAN single point, 26 runs: from 13 s (48 atoms, 9 k-points, cell with vacuum) to 3.4 min (96 atoms, 49 k-points, cell with vacuum) on 16 vCPUs (AMD EPYC), summing to 27 min.", "HSE06 single point with band energies, 3 runs (24 atoms, 36 k-points): from 28 s (bands at 5 k-points) to 38 s (bands at 10 k-points) on 32 vCPUs (AMD EPYC), summing to 1.7 min.", "r²SCAN single point with band energies, 2 runs (24 atoms, bands at 1 k-point): 19 s (36 k-points) and 23 s (48 k-points) on 4 vCPUs (AMD EPYC).", "r²SCAN single point with band energies, 2 runs (72 atoms, bands at 17 k-points, cell with vacuum): 66 s (15 k-points) and 3.0 min (45 k-points) on 16 vCPUs (AMD EPYC).", "HSE06 single point, 6 runs (48 atoms, cell with vacuum): from 1.9 min (6 k-points) to 2.7 min (8 k-points) on 16 vCPUs (AMD EPYC), summing to 14 min.", "Together these used 22 vCPU-hours.", "These runs were for 7 cuts of its faces together."]}}